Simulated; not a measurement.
{"title": "On β-ZrF₄(-111), AlH(CH₃)₂ hands one H to one Zr atom, and leaves with one of the surface's halogen atoms", "sort": "barrier of a ligand exchange", "process": "A model of a step in thermal atomic layer etching. Materials and reagents are varied systematically, so this pair needn't be a known or workable etch.", "equation": "F* + AlH(CH₃)₂ → H* + AlF(CH₃)₂", "notation": "A star marks what is bound to the surface. Each gas is the one written molecule, though some would condense or form dimers, as those of Al and Ga do strongly.", "surface": "β-ZrF₄(-111). The reacting atom is one of the top Zr atoms, chosen for its low coordination. It starts with 6 F as neighbours, of which 1 F is terminal. Only paths that hand the ligand to that atom were searched.", "series": [{"series": "On fluorides and fluorinated surfaces, AlH(CH₃)₂ hands one H to a metal atom, and leaves with one of the surface's halogen atoms", "what_changes": "the surface", "here": "β-ZrF₄(-111)"}, {"series": "On surfaces of ZrF₄, AlH(CH₃)₂ hands one H to a metal atom, and leaves with one of the surface's halogen atoms", "what_changes": "the face or the site", "here": "β-ZrF₄(-111)"}, {"series": "On β-ZrF₄(-111), Al(CH₃)₂L hands one L to one Zr atom, and leaves with one of the surface's halogen atoms", "what_changes": "the ligand L", "here": "H"}], "method": {"slab": "The slab was cut from the crystal, at r²SCAN+rVV10's lattice, as a stoichiometric and nonpolar one whose ending the learned potential PET-MAD chose. Both its sides were relaxed in r²SCAN+rVV10 before its lowest atoms were held. For this record DFT relaxed all but the 40 held atoms of the slab's 135 (Zr₂₇F₁₀₈), in a periodic cell of 12.59 by 15.35 Å at 112° (1.80 nm²) that is 27.5 Å high.", "dft": "Plane-wave PAW DFT, with a cutoff of 570 eV (around which the plane waves fade out), the Γ point alone, Gaussian smearing of 0.02 eV and a dipole correction. Each gas is one molecule in a box, at the same cutoff. Structures were converged on r²SCAN+rVV10's own forces, to 0.03 eV/Å unless a doubt says otherwise, by our optimiser, in which a learned potential only chooses the next point. Each energy is then a single point with a search for lower electronic states, magnetic ones included. The values in HSE06-D3(BJ), rev-vdW-DF2, RPBE and ωB97M-V are such single points on r²SCAN+rVV10's structures, and not those methods' own minima or saddles. RPBE has no dispersion term, so can put a state that dispersion binds, as it does a large adsorbed molecule, far too high.", "search": "Paths were searched with the potential PET-MAD (PET-MAD-S 1.6, learned from r²SCAN without spin), with D3(BJ) added. From 15 choices of reacting atoms it relaxed 309 poses with the bonds half made, tried to climb from 57 of them to saddles, and drove the bonds from 20 other starts, and found 29 paths, repeats included. The choices were of these sorts: Al goes to a terminal F of the same Zr atom; Al goes to a terminal F that isn't bonded to that Zr atom; Al goes to a bridging F of the same Zr atom. 5 of the lowest paths were then tried in DFT. The record gives one that runs downhill from the gas if there is one, and otherwise the lowest, preferring those without side reactions. Each saddle has a negative curvature in DFT, and was followed down on both sides. A lower path, or another reaction altogether, may exist. Any barrier between the gas and the path's start wasn't searched for in DFT. Where a path's products lie above its saddle, it was ranked mostly by their energy in the potential. The potential also searched for deeper bound states, from about 30 starts in which the ligand had already passed. In r²SCAN+rVV10, none had a rise to the products over 0.1 eV above the path's largest.", "zero_point_terms": "They are harmonic, from the vibrations of 17 atoms at and around the reacting bonds, with all the others held.", "warnings": "The optimiser's points go through the program's interface for dynamics, which can warn of a trajectory's energy whenever the search jumps to an unrelated structure. A real change of electronic state at a given structure shows against its single point, and is then listed as a doubt."}, "known_errors": ["This sort missed our check against the temperatures at which chlorosilanes begin to exchange Cl for F on fluoride powders, which tests only an order. Over 14 cases, the path's highest point over the free reagent in r²SCAN+rVV10 put 16 of 22 like pairs (73%) in the measured order, where the mark was 75% and chance gives 50%. No other reagent or sort of surface was tested. Si(CH₃)₄, which doesn't react, lay above SiCl₄ on 5 of the 5 fluorides that have both values, where the mark was 5 of 6. No single step's measured barrier was found.", "A search with twice the effort and another seed led DFT to a highest saddle or a product over 0.1 eV lower in 8 of 28 repeated cases (by up to 1.19 eV), and to another sort of outcome in 3. On bare oxides alone, it found a lower one in 4 of 7. A finer k-mesh changed 14 cases' energies by 0.003 eV on average (0.4% of their mean size), and by at most 0.01.", "Molecules and crystals passed our check of the changes between like cases, against measured or tabulated enthalpies, which include the vibrations that these energies lack. r²SCAN+rVV10's mean errors, with their shares of the enthalpies' mean size, were 0.17 eV (5%) for 19 sublimations of halides, 0.10 eV (9%) for 13 gaseous dimers and adducts, 0.31 eV (33%) for 9 gas reactions that each exchange two to four F for Cl (half of it from InF₃ alone) and 0.33 eV (35%) for 4 reactions that form gaseous acetylacetonates. In the first two groups its values mostly lie above the enthalpies. On r²SCAN+rVV10's structures the four shares were 4, 8, 50 and 52% in HSE06-D3(BJ); 11, 10, 39 and 46% in rev-vdW-DF2; 43, 42, 41 and 53% in RPBE; 4, 5, 35 and 24% in ωB97M-V.", "Energies are electronic ones, extrapolated to no smearing, with no zero-point, thermal or entropy terms and no spin–orbit coupling. They hold for this slab and coverage, and the slab's size wasn't varied for this case."], "doubts": ["Some of these results are doubtful; see the notes after them."], "reacting_bonds": {"site_and_mechanism": "Al goes to a terminal F of the same Zr atom", "bonds_to_form": ["H137–Zr17", "Al136–F112"], "bonds_to_break": ["Al136–H137"], "bonds_free_to_break_or_stay": ["F112–Zr17"]}, "outcome": "One saddle was found on the path. The step's largest rise is from the adsorbed complex to the products apart.", "values": [{"quantity": "barrier", "definition": "The energy of the saddle less that of the adsorbed complex. The path itself starts 0.19 eV above the latter, and no barrier between those two was calculated.", "eV": {"r²SCAN+rVV10": 0.6, "HSE06-D3(BJ)": 0.53, "rev-vdW-DF2": 0.57, "RPBE": 0.36, "ωB97M-V": 0.57}, "agreement": "The slab's 4 methods with dispersion span 0.07 eV, or 12% of r²SCAN+rVV10's value.", "zero_point_term_to_add_eV": {"r²SCAN+rVV10": -0.03}}, {"quantity": "saddle's energy from the gas", "definition": "The energy of the saddle less that of the reactants apart. It's negative where the saddle lies below the gas's level.", "eV": {"r²SCAN+rVV10": -1.0, "HSE06-D3(BJ)": -1.03, "rev-vdW-DF2": -0.73, "RPBE": -0.02, "ωB97M-V": -0.95}, "agreement": "The slab's 4 methods with dispersion agree on the sign, and span 0.30 eV, or 30% of r²SCAN+rVV10's value.", "zero_point_term_to_add_eV": {"r²SCAN+rVV10": 0.09}}, {"quantity": "reverse barrier", "definition": "The energy of the saddle less that of the path's end.", "eV": {"r²SCAN+rVV10": 0.22, "HSE06-D3(BJ)": 0.11, "rev-vdW-DF2": 0.17, "RPBE": 0.11, "ωB97M-V": 0.27}, "agreement": "The slab's 4 methods with dispersion span 0.16 eV, or 73% of r²SCAN+rVV10's value.", "zero_point_term_to_add_eV": {"r²SCAN+rVV10": 0.0}}, {"quantity": "largest rise", "definition": "Each method's own largest rise from one state to a later one, between the reactants and the products, among the states that it calculated. In r²SCAN+rVV10 it's from the adsorbed complex to the products apart.", "eV": {"r²SCAN+rVV10": 2.15, "HSE06-D3(BJ)": 2.08, "rev-vdW-DF2": 1.86, "RPBE": 0.95, "ωB97M-V": 2.01}, "agreement": "The slab's 4 methods with dispersion span 0.29 eV, or 13% of r²SCAN+rVV10's value.", "zero_point_term_to_add_eV": {"r²SCAN+rVV10": -0.11}}, {"quantity": "adsorption energy", "definition": "The energy of the adsorbed complex less that of the reactants apart. It's negative where the gas binds. That state is a chemically bound adduct, with Al136–F120 formed. Only places near the reacting sites were searched.", "eV": {"r²SCAN+rVV10": -1.6, "HSE06-D3(BJ)": -1.55, "rev-vdW-DF2": -1.3, "RPBE": -0.38, "ωB97M-V": -1.52}, "agreement": "The slab's 4 methods with dispersion agree on the sign, and span 0.30 eV, or 19% of r²SCAN+rVV10's value. RPBE, without dispersion, has the same sign as r²SCAN+rVV10.", "zero_point_term_to_add_eV": {"r²SCAN+rVV10": 0.12}}, {"quantity": "reaction energy", "definition": "The energy of the products apart less that of the reactants apart. It's negative where the step releases energy. The surface after was relaxed from this path's end, and may not be in its lowest form.", "eV": {"r²SCAN+rVV10": 0.55, "HSE06-D3(BJ)": 0.52, "rev-vdW-DF2": 0.56, "RPBE": 0.57, "ωB97M-V": 0.49}, "agreement": "The slab's 4 methods with dispersion agree on the sign, and span 0.07 eV, or 13% of r²SCAN+rVV10's value. RPBE, without dispersion, has the same sign as r²SCAN+rVV10.", "zero_point_term_to_add_eV": {"r²SCAN+rVV10": 0.01}}, {"quantity": "reaction energy before anything leaves", "definition": "The energy of the path's end less that of the reactants apart.", "eV": {"r²SCAN+rVV10": -1.23, "HSE06-D3(BJ)": -1.13, "rev-vdW-DF2": -0.89, "RPBE": -0.13, "ωB97M-V": -1.22}, "agreement": "The slab's 4 methods with dispersion agree on the sign, and span 0.34 eV, or 28% of r²SCAN+rVV10's value. RPBE, without dispersion, has the same sign as r²SCAN+rVV10.", "zero_point_term_to_add_eV": {"r²SCAN+rVV10": 0.09}}, {"quantity": "desorption energy of what leaves", "definition": "The energy of the products apart less that of the path's end. It includes the surface's relaxation afterwards, and no barrier to it was searched for.", "eV": {"r²SCAN+rVV10": 1.77, "HSE06-D3(BJ)": 1.66, "rev-vdW-DF2": 1.45, "RPBE": 0.7, "ωB97M-V": 1.72}, "agreement": "The slab's 4 methods with dispersion agree on the sign, and span 0.32 eV, or 18% of r²SCAN+rVV10's value. RPBE, without dispersion, has the same sign as r²SCAN+rVV10.", "zero_point_term_to_add_eV": {"r²SCAN+rVV10": -0.09}}, {"quantity": "reaction energy once the surface has settled", "definition": "The same equation's energy, with the surface after in the lowest form that a separate search found for the ligand on that atom. It was relaxed by DFT, at a cutoff of 570 eV throughout, and no path to it was calculated. This record's doubts don't cover that form. In that form the metal atom has moved by 3.0 Å, and the value includes that. In that form, 1 H lies under the surface, and no way there was calculated. So that state's energy isn't that of binding on top.", "eV": {"r²SCAN+rVV10": 0.36, "rev-vdW-DF2": 0.3, "HSE06-D3(BJ)": 0.3, "ωB97M-V": 0.48}}], "rate_constants": {"about": "log₁₀ of rates in s⁻¹ over one saddle at one site, by harmonic transition-state theory. Each takes its method's energies, and r²SCAN+rVV10's quantum vibrations of the atoms that the zero-point terms cover, with those under 50 cm⁻¹ raised to that. The spread is that of the methods with dispersion. It isn't the whole error, since tunnelling, other paths, anharmonic motion and the other atoms' entropy are left out. None is given where a barrier is too low for the theory, or from a molecule that the method binds by under 3kT. They haven't been checked against measurements, and aren't rates of growth or etching.", "tables": [{"of": "From the adsorbed complex over the saddle. The molecule can desorb instead, so this doesn't rank gases by how readily they react. The products lie above this saddle, so the whole step can be far slower.", "rates": [{"celsius": 150, "log10_per_second": {"r²SCAN+rVV10": 6.3, "HSE06-D3(BJ)": 7.1, "rev-vdW-DF2": 6.7, "RPBE": 9.2, "ωB97M-V": 6.7}, "spread_in_decades": 0.8}, {"celsius": 250, "log10_per_second": {"r²SCAN+rVV10": 7.6, "HSE06-D3(BJ)": 8.3, "rev-vdW-DF2": 7.9, "RPBE": 10.0, "ωB97M-V": 7.9}, "spread_in_decades": 0.7}, {"celsius": 350, "log10_per_second": {"r²SCAN+rVV10": 8.5, "HSE06-D3(BJ)": 9.1, "rev-vdW-DF2": 8.8, "RPBE": 10.5, "ωB97M-V": 8.8}, "spread_in_decades": 0.6}]}, {"of": "Backwards from the path's end over the saddle. The molecule can desorb instead, so this doesn't rank gases by how readily they react.", "rates": [{"celsius": 150, "log10_per_second": {"r²SCAN+rVV10": 10.2, "HSE06-D3(BJ)": 11.6, "rev-vdW-DF2": 10.9, "RPBE": 11.6, "ωB97M-V": 9.6}, "spread_in_decades": 2.0}, {"celsius": 250, "log10_per_second": {"r²SCAN+rVV10": 10.8, "HSE06-D3(BJ)": 11.9, "rev-vdW-DF2": 11.3, "RPBE": 11.9, "ωB97M-V": 10.3}, "spread_in_decades": 1.6}, {"celsius": 350, "log10_per_second": {"r²SCAN+rVV10": 11.1, "HSE06-D3(BJ)": 12.1, "rev-vdW-DF2": 11.6, "RPBE": 12.0, "ωB97M-V": 10.7}, "spread_in_decades": 1.4}]}]}, "notes": ["The potential also found a route to the products apart with no saddle, whose top it puts at +0.2 eV, so the gas may be able to leave without crossing this one.", "The bond Al136–F112 is already made at the path's start, so the reagent is chemically bound there, and any barrier to that bond's forming is unknown."], "states": {"about": "All of these are r²SCAN+rVV10's, unless a key names another method. An atom's number is its place in the cell, and a bonded neighbour is any atom within about 1.3 times the sum of the covalent radii, which at a saddle can be a mere contact. Energies count from the surface before the step, with any arriving gas far away. An imaginary wavenumber is from DFT's curvature along a direction that the optimiser's model gave, so its size is a lower limit. Stiff vibrations are the harmonic ones above 1300 cm⁻¹, of the atoms around the reacting bonds alone. A slab's gap and edges are those of the whole thin slab at its k-points, surface states and underside included, so they aren't the material's own. Where a molecule has no bound empty level, its LUMO is a state of its box. The dipole is the whole cell's, and is positive where its positive end is on top.", "in_order": [{"state": "the surface before the step", "is": "a minimum", "lengths_Å": {"F112–Zr17": 1.88}, "bonded_neighbours_Å": {"Zr17": "F112 1.88, F49 1.99, F70 2.06, F61 2.09, F73 2.10, F77 2.11", "F112": "Zr17 1.88"}, "bader_charges_e": {"Zr17": 2.89, "F112": -0.66}, "gap_eV": {"r²SCAN+rVV10": 5.53, "HSE06-D3(BJ)": 7.03}, "band_edges_from_the_vacuum_eV": {"r²SCAN+rVV10": {"highest_filled": -10.1, "lowest_empty": -4.57}, "HSE06-D3(BJ)": {"highest_filled": -11.23, "lowest_empty": -4.21}}, "dipole_e_Å": 0.5}, {"state": "the arriving gas", "is": "a molecule of AlC₂H₇", "lengths_Å": {"Al136–H137": 1.59}, "bonded_neighbours_Å": {"Al136": "H137 1.59, C142 1.95, C138 1.95", "H137": "Al136 1.59"}, "bader_charges_e": {"Al136": 2.32, "H137": -0.77}, "homo_lumo_gap_eV": {"r²SCAN+rVV10": 5.52, "HSE06-D3(BJ)": 6.16}}, {"state": "the adsorbed complex", "is": "a minimum off the path, the lowest that was found with the gas whole, which may lie at another site", "energy_eV": -1.6, "lengths_Å": {"Al136–H137": 1.69, "Al136–F120": 1.84, "H137–Zr17": 1.96}, "bonded_neighbours_Å": {"Zr17": "F112 1.88, F49 2.10, F70 2.13, F77 2.14, F61 2.16, F73 2.17, H137 1.96", "F120": "Al136 1.84, Zr20 2.10", "Al136": "H137 1.69, F120 1.84, C142 1.94, C138 1.95", "H137": "Al136 1.69, Zr17 1.96"}, "bader_charges_e": {"Zr17": 2.8, "F120": -0.84, "Al136": 2.41, "H137": -0.67, "sum over the atoms from the gas": 0.25}, "gap_eV": {"r²SCAN+rVV10": 2.64, "HSE06-D3(BJ)": 3.64}, "dipole_e_Å": 0.53, "other_bonds_since_the_reactants": "F120–Al136 formed"}, {"state": "the path's start", "is": "a minimum", "energy_eV": -1.42, "lengths_Å": {"H137–Zr17": 1.98, "Al136–F112": 1.83, "Al136–H137": 1.73, "F112–Zr17": 2.09}}, {"state": "the saddle", "is": "a saddle", "energy_eV": -1.0, "lengths_Å": {"H137–Zr17": 1.86, "Al136–F112": 1.82, "Al136–H137": 2.36, "F112–Zr17": 2.12}, "angles_deg": {"Al136–H137–Zr17": 104, "F112–Zr17–H137": 68, "H137–Al136–F112": 63, "Zr17–F112–Al136": 116}, "imaginary_wavenumber_per_cm": 66, "bonded_neighbours_Å": {"Zr17": "H137 1.86, F49 1.89, F112 2.12, F77 2.14, F73 2.16, F61 2.17, F70 2.24", "F112": "Al136 1.82, Zr17 2.12", "Al136": "F112 1.82, F110 1.94, C138 1.94, C142 1.95", "H137": "Zr17 1.86"}, "bader_charges_e": {"Zr17": 2.71, "F112": -0.84, "Al136": 2.46, "H137": -0.5}, "gap_eV": {"r²SCAN+rVV10": 2.24, "HSE06-D3(BJ)": 3.26}, "dipole_e_Å": 0.53, "other_bonds_since_the_reactants": "F110–Al136 formed, and Zr5–F49 parted"}, {"state": "the path's end", "is": "a minimum", "energy_eV": -1.23, "lengths_Å": {"H137–Zr17": 1.81, "Al136–F112": 1.8, "Al136–H137": 3.81, "F112–Zr17": 2.13}, "bonded_neighbours_Å": {"Zr17": "H137 1.81, F49 2.08, F70 2.11, F61 2.13, F112 2.13, F77 2.14, F73 2.19", "F112": "Al136 1.80, Zr17 2.13", "Al136": "F112 1.80, F110 1.87, C138 1.93, C142 1.94", "H137": "Zr17 1.81"}, "bader_charges_e": {"Zr17": 2.71, "F112": -0.85, "Al136": 2.46, "H137": -0.44}, "gap_eV": {"r²SCAN+rVV10": 2.66, "HSE06-D3(BJ)": 3.71}, "dipole_e_Å": 0.74, "other_bonds_since_the_reactants": "F110–Al136 formed"}, {"state": "the surface after the step", "is": "a minimum", "lengths_Å": {"H137–Zr17": 1.84}, "stiff_vibrations_per_cm": [1743], "bonded_neighbours_Å": {"Zr17": "H137 1.84, F49 1.96, F70 2.05, F73 2.09, F61 2.13, F77 2.14", "H137": "Zr17 1.84"}, "bader_charges_e": {"Zr17": 2.73, "H137": -0.51}, "gap_eV": {"r²SCAN+rVV10": 3.5, "HSE06-D3(BJ)": 4.56}, "band_edges_from_the_vacuum_eV": {"r²SCAN+rVV10": {"highest_filled": -8.04, "lowest_empty": -4.54}, "HSE06-D3(BJ)": {"highest_filled": -8.71, "lowest_empty": -4.15}}, "dipole_e_Å": 0.51}, {"state": "the leaving gas", "is": "a molecule of AlC₂H₆F", "lengths_Å": {"Al136–F112": 1.66}, "bonded_neighbours_Å": {"F112": "Al136 1.66", "Al136": "F112 1.66, C138 1.94, C142 1.94"}, "bader_charges_e": {"F112": -0.89, "Al136": 2.41}, "homo_lumo_gap_eV": {"r²SCAN+rVV10": 6.16, "HSE06-D3(BJ)": 6.69}}]}, "structures": {"about": "Positions in Å of the reacting groups and the atoms that hold them, with the vacuum along +z. The minima and saddles are r²SCAN+rVV10's. The slab is periodic in its plane, so two bonded atoms may be printed a cell apart.", "the path's start": "Zr17 1.13 2.69 14.80; F49 -0.57 1.64 14.73; F61 -0.13 4.34 14.40; F70 2.51 1.16 14.42; F73 2.77 3.95 14.38; F77 0.90 2.73 12.73; F110 3.53 5.92 15.82; F112 1.37 1.71 16.63; Al136 1.76 3.12 17.72; H137 1.22 3.96 16.31; C138 0.45 3.28 19.14; H139 -0.57 3.11 18.78; H140 0.64 2.56 19.93; H141 0.46 4.27 19.60; C142 3.70 3.25 17.78; H143 4.03 4.28 17.94; H144 4.12 2.64 18.59; H145 4.16 2.90 16.85", "the saddle": "Zr17 1.31 2.92 14.90; F49 -0.04 1.78 15.56; F61 -0.24 4.33 14.35; F70 2.60 1.14 14.48; F73 3.00 4.04 14.16; F77 0.88 2.72 12.82; F110 3.52 5.73 15.89; F112 2.72 2.71 16.47; Al136 3.40 4.26 17.15; H137 1.33 4.40 16.02; C138 2.40 4.90 18.68; H139 1.55 4.25 18.91; H140 3.03 4.95 19.57; H141 1.99 5.90 18.51; C142 5.30 3.84 17.07; H143 5.93 4.69 17.36; H144 5.55 3.01 17.75; H145 5.62 3.51 16.08", "the path's end": "Zr17 1.12 2.71 14.81; F49 -0.50 1.44 14.55; F61 -0.07 4.42 14.38; F70 2.44 1.08 14.55; F73 2.64 4.16 14.17; F77 0.81 2.74 12.70; F110 3.64 5.57 15.95; F112 2.52 3.07 16.38; Al136 3.61 4.21 17.23; H137 0.14 2.95 16.32; C138 2.63 4.96 18.72; H139 2.44 4.22 19.50; H140 3.17 5.78 19.20; H141 1.66 5.36 18.42; C142 5.41 3.50 17.13; H143 6.16 4.26 17.36; H144 5.57 2.68 17.84; H145 5.64 3.10 16.14"}, "notes_on_the_results": {"doubts": ["The highest saddle lies 1.0 eV above the top of the potential's best path. Either the potential is that far off here, or DFT has lost a lower route."]}, "run_times": ["search for a molecule's low forms with the learned potential OrbMol-v2, 2 runs (10 atoms): 14 to 18 s each on 8 vCPUs (AMD EPYC, Intel Xeon).", "search for the step's paths with the learned potential PET-MAD and D3(BJ) (145 atoms): 7,968 s on 16 vCPUs (Intel Xeon).", "r²SCAN+rVV10 relaxation, with the learned potential PET-MAD choosing the steps, 13 runs (135 to 145 atoms): 48 to 401 s each on 16 vCPUs (AMD EPYC, AMD EPYC 9755, Intel Xeon, Intel Xeon 6975P-C).", "r²SCAN+rVV10 single point, with a search for lower electronic states, 16 runs (135 to 145 atoms): 111 to 413 s each on 16 vCPUs (AMD EPYC, AMD EPYC 9755, Intel Xeon, Intel Xeon 6975P-C).", "r²SCAN+rVV10 relaxation of a molecule in the DFT code, with the learned potential PET-MAD choosing the steps, 3 runs (10 atoms): 21 to 37 s each on 8 vCPUs (AMD EPYC, AMD EPYC 9755).", "r²SCAN+rVV10 single point of a molecule in the DFT code, with a search for lower electronic states, 5 runs (10 atoms): 26 to 62 s each on 8 vCPUs (AMD EPYC, AMD EPYC 9755).", "r²SCAN+rVV10 search for saddles and their ends in the DFT code, with the learned potential PET-MAD choosing the steps (145 atoms): 1,331 s on 16 vCPUs (AMD EPYC).", "rev-vdW-DF2 single point of a molecule in the DFT code, with a search for lower electronic states, 4 runs (10 atoms): 22 to 37 s each on 8 vCPUs (AMD EPYC, AMD EPYC 9755).", "RPBE single point of a molecule in the DFT code, with a search for lower electronic states, 4 runs (10 atoms): 11 to 24 s each on 8 vCPUs (AMD EPYC, AMD EPYC 9755).", "HSE06-D3(BJ) single point of a molecule in the DFT code, with a search for lower electronic states, 4 runs (10 atoms): 26 to 53 s each on 8 vCPUs (AMD EPYC, Intel Xeon 6975P-C).", "ωB97M-V single point of a molecule in the DFT code, with a search for lower electronic states, 3 runs (10 atoms): 65 to 128 s each on 8 vCPUs (AMD EPYC, AMD EPYC 9755).", "rev-vdW-DF2 single point, with a search for lower electronic states, 3 runs (135 atoms): 48 to 174 s each on 16 vCPUs (AMD EPYC, AMD EPYC 9755, Intel Xeon).", "RPBE single point, with a search for lower electronic states, 3 runs (135 atoms): 36 to 107 s each on 16 vCPUs (AMD EPYC, AMD EPYC 9755).", "HSE06-D3(BJ) single point, with a search for lower electronic states (135 atoms): 883 s on 16 vCPUs (Intel Xeon).", "ωB97M-V single point, with a search for lower electronic states (135 atoms): 2,100 s on 16 vCPUs (AMD EPYC).", "rev-vdW-DF2 single points on 4 structures in the DFT code, with a search for lower electronic states (145 atoms): 285 s on 16 vCPUs (AMD EPYC).", "RPBE single points on 4 structures in the DFT code, with a search for lower electronic states (145 atoms): 414 s on 16 vCPUs (AMD EPYC 9755).", "HSE06-D3(BJ) single points on 4 structures in the DFT code, with a search for lower electronic states (145 atoms): 89 s on one H100.", "ωB97M-V single points on 4 structures in the DFT code, with a search for lower electronic states (145 atoms): 234 s on one H100.", "r²SCAN+rVV10 force constants by finite differences in the DFT code, 5 runs (135 to 145 atoms): 691 to 2,676 s each on 16 vCPUs (AMD EPYC, AMD EPYC 9755, Intel Xeon).", "r²SCAN+rVV10 force constants by finite differences in the DFT code, 2 runs (10 atoms): 249 to 397 s each on 8 vCPUs (AMD EPYC, AMD EPYC 9755).", "search for bound states with the learned potential PET-MAD and D3(BJ) (145 atoms): 369 s on 16 vCPUs (Intel Xeon).", "search for low forms with the learned potential PET-MAD and D3(BJ), 3 runs (130 to 135 atoms): 1,748 to 2,965 s each on 16 vCPUs (Intel Xeon).", "search for low forms with the learned potential PET-MAD and D3(BJ) (135 atoms): 2,997 s on 32 vCPUs (AMD EPYC).", "HSE06-D3(BJ) single point, with a search for lower electronic states (135 atoms): 21 s on one H200.", "ωB97M-V single point, with a search for lower electronic states, 2 runs (135 atoms): 58 to 60 s each on one H100.", "HSE06-D3(BJ) single point, with a search for lower electronic states (135 atoms): 20 s on one H100.", "r²SCAN+rVV10 relaxation of a molecule in the DFT code, with the learned potential OrbMol-v2 choosing the steps, 2 runs (10 atoms): 28 to 42 s each on 16 vCPUs (AMD EPYC).", "a run of the DFT code that needed more memory (10 atoms): 49 s on 8 vCPUs (AMD EPYC).", "ωB97M-V single point of a molecule in the DFT code, with a search for lower electronic states (10 atoms): 19 s on one H200."]}